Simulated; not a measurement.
{"series": "Responses to fields and strains: HfO2 with 2n Y on cation sites and n anion vacancies, in a cell of 32 formula units, as a (111) film at -2% strain", "what_changes": "the number n", "about": "These values are gathered from the members' own records, and the series may have further members that aren't given here. A pair of members is compared in the methods that have both. The methods disagree on it if two put it in opposite orders, each by more than any stated margin, and it's otherwise too close to tell if one is within that margin. Signs are counted likewise. A percentage is null where the mean size is within the margin. Agreement between methods doesn't show that they're right.", "quantities": [{"quantity": "the polar phase's static permittivity normal to the film", "methods_and_checks": ["DFT, for one domain at 0 K, from structures that the learned potential PET-MAD proposed. Each functional has its own relaxations. Against measurements, the static permittivity of stress-free cells in r²SCAN+rVV10 had errors of −31 to +145% (8 values) in HfO2 and its alloys and −11 to +27% (6 values) in ZrO2 and its alloys."], "members": [{"member": "n = 0 (Hf32O64)", "r²SCAN+rVV10": 21.3, "r²SCAN": 21.9, "PBEsol": 22.6, "LDA": 21.4}, {"member": "n = 1 (Hf30Y2O63)", "r²SCAN+rVV10": 21.1, "r²SCAN": 21.8, "PBEsol": 22.4, "LDA": 21.2}, {"member": "n = 2 (Hf28Y4O62)", "r²SCAN+rVV10": 21.7, "r²SCAN": 22.3, "PBEsol": 23.1, "LDA": 22.0}], "agreement": {"margin": 0.2, "all methods": {"on_each_member's_sign": {"agree": 3, "disagree": 0}, "on_each_pair's_order": {"agree": 2, "disagree": 0, "too_close_to_tell": 1}}, "r²SCAN against r²SCAN+rVV10": {"on_each_member's_sign": {"agree": 3, "disagree": 0}, "on_each_pair's_order": {"agree": 2, "disagree": 0, "too_close_to_tell": 1}, "mean_difference": 0.633, "mean_absolute_difference_as_percent_of_the_mean_size": 3.0, "mean_absolute_difference_in_changes_between_members_as_percent_of_their_mean_size": 16.7}, "PBEsol against r²SCAN+rVV10": {"on_each_member's_sign": {"agree": 3, "disagree": 0}, "on_each_pair's_order": {"agree": 2, "disagree": 0, "too_close_to_tell": 1}, "mean_difference": 1.33, "mean_absolute_difference_as_percent_of_the_mean_size": 6.2, "mean_absolute_difference_in_changes_between_members_as_percent_of_their_mean_size": 16.7}, "LDA against r²SCAN+rVV10": {"on_each_member's_sign": {"agree": 3, "disagree": 0}, "on_each_pair's_order": {"agree": 2, "disagree": 0, "too_close_to_tell": 1}, "mean_difference": 0.167, "mean_absolute_difference_as_percent_of_the_mean_size": 0.8, "mean_absolute_difference_in_changes_between_members_as_percent_of_their_mean_size": 33.3}}}, {"quantity": "the polar phase's e33, in C/m²", "methods_and_checks": ["DFT, for one domain at 0 K, from structures that the learned potential PET-MAD proposed. Each functional has its own relaxations. Signs are for an axis along the polarisation, as counted from the fluorite structure. This quantity wasn't checked against measurements in HfO2 or ZrO2."], "members": [{"member": "n = 0 (Hf32O64)", "r²SCAN+rVV10": -1.75, "r²SCAN": -1.55, "PBEsol": -1.67, "LDA": -1.88}, {"member": "n = 1 (Hf30Y2O63)", "r²SCAN+rVV10": -1.63, "r²SCAN": -1.41, "PBEsol": -1.54, "LDA": -1.78}, {"member": "n = 2 (Hf28Y4O62)", "r²SCAN": -0.9, "PBEsol": -1.01, "LDA": -1.19}]}, {"quantity": "the polar phase's d33 with its plane clamped, in pm/V", "methods_and_checks": ["DFT, for one domain at 0 K, from structures that the learned potential PET-MAD proposed. Each functional has its own relaxations. Signs are for an axis along the polarisation, as counted from the fluorite structure. This quantity wasn't checked against measurements in HfO2 or ZrO2."], "members": [{"member": "n = 0 (Hf32O64)", "r²SCAN+rVV10": -2.49, "r²SCAN": -2.71, "PBEsol": -2.52, "LDA": -2.19}, {"member": "n = 1 (Hf30Y2O63)", "r²SCAN+rVV10": -2.88, "r²SCAN": -3.09, "PBEsol": -2.84, "LDA": -2.48}, {"member": "n = 2 (Hf28Y4O62)", "r²SCAN": -2.32, "LDA": -1.73}]}, {"quantity": "the tetragonal phase's static permittivity normal to the film, with its fourfold axis at about 55° to the film's normal", "methods_and_checks": ["DFT, for one domain at 0 K, from structures that the learned potential PET-MAD proposed. Each functional has its own relaxations. Against measurements, the static permittivity of stress-free cells in r²SCAN+rVV10 had errors of −31 to +145% (8 values) in HfO2 and its alloys and −11 to +27% (6 values) in ZrO2 and its alloys."], "members": [{"member": "n = 1 (Hf30Y2O63)", "note": "In every method the tetragonal cell has distorted with the cell's own period, and only 38 to 76% of the Hf and Zr that could have eight bonds keep them. That can halve its permittivity.", "r²SCAN+rVV10": 28.4, "r²SCAN": 26.2, "PBEsol": 27.7, "LDA": 42.3}, {"member": "n = 2 (Hf28Y4O62)", "note": "In every method the tetragonal cell has distorted with the cell's own period, and only 52 to 67% of the Hf and Zr that could have eight bonds keep them. That can halve its permittivity.", "r²SCAN+rVV10": 63.0, "r²SCAN": 42.2, "PBEsol": 56.9, "LDA": 51.3}], "agreement": {"margin": 0.4, "all methods": {"on_each_member's_sign": {"agree": 2, "disagree": 0}, "on_each_pair's_order": {"agree": 1, "disagree": 0}}, "r²SCAN against r²SCAN+rVV10": {"on_each_member's_sign": {"agree": 2, "disagree": 0}, "on_each_pair's_order": {"agree": 1, "disagree": 0}, "mean_difference": -11.5, "mean_absolute_difference_as_percent_of_the_mean_size": 25.2, "mean_absolute_difference_in_changes_between_members_as_percent_of_their_mean_size": 53.8}, "PBEsol against r²SCAN+rVV10": {"on_each_member's_sign": {"agree": 2, "disagree": 0}, "on_each_pair's_order": {"agree": 1, "disagree": 0}, "mean_difference": -3.4, "mean_absolute_difference_as_percent_of_the_mean_size": 7.4, "mean_absolute_difference_in_changes_between_members_as_percent_of_their_mean_size": 15.6}, "LDA against r²SCAN+rVV10": {"on_each_member's_sign": {"agree": 2, "disagree": 0}, "on_each_pair's_order": {"agree": 1, "disagree": 0}, "mean_difference": 1.1, "mean_absolute_difference_as_percent_of_the_mean_size": 28.0, "mean_absolute_difference_in_changes_between_members_as_percent_of_their_mean_size": 74.0}}}]}